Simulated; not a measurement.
{"step": "Ir(EtCp)(cod)* → Ir(cyclo[C(CHCH3)CHCHCHCH])(cod)* + H*", "abbreviations": {"EtCp": "ethylcyclopentadienyl, C7H9", "cod": "1,5-cyclooctadiene, C8H12"}, "face": "IrAl(110)", "about": "Part of a network of reactions for the thermal atomic layer deposition of IrAl on itself. The slab was cut from the crystal at rev-vdW-DF2's lattice (a = 3.006 Å), and is 6.5 Å thick, with its lowest 50% of atoms held and Al and Ir outermost. In rev-vdW-DF2 it had the lowest surface energy, by only 1 to 3%, of 8 endings of 5 low-index faces that aren't polar, each in its smallest cell, at chemical potentials midway between those of the film's equilibria with its two neighbouring solids. In rev-vdW-DF2's tests of this slab with Cl, CO and an adatom, a finer k-mesh than the energies' moved an energy of adsorption by up to 0.04 eV (2.2%), a wider cell (where the site was the same) by 0.02 eV (1.0%), and more held layers by 0.08 eV (4.1%), where the percentages are of those energies' mean size.", "method": "Plane-wave PAW DFT in our DFT code. rev-vdW-DF2 made the structures and vibrations, from starts that learned potentials proposed, and r²SCAN+rVV10, optB88-vdW and RPBE are single points on those structures. optB88-vdW is close kin to rev-vdW-DF2, so their agreement shows little, and RPBE has no dispersion, so it binds large fragments too weakly. A star marks what is adsorbed. Each fragment is alone in its cell on a clean face, where a film that grows is crowded and rough. Energies are electronic, with no zero-point energy unless they say so. The slab is Al56Ir56, with its lowest 56 atoms held, in a cell of 1.79 nm² by 27.5 Å, with a dipole correction. Its k-mesh is 2×2 shifted for structures and 2×2 shifted for energies, which are extrapolated from a Gaussian smearing of 0.2 eV. Each energy had a search for lower electronic states. rev-vdW-DF2's also tested for a magnet, and the other methods have spin only where it found one. Wavenumbers are with the slab held still, so by the reduced mass the stretch of a bond to one of its atoms is too low, by up to about half where that atom is much the lighter. Reactants and products are each at their lowest found, and apart, from runs that aren't among those timed here. For a metal complex that any cycle doses, a whole silane, H2, O2, O3 and N2O, that is only among the forms in which it lands from the gas. Free molecules and solids were relaxed in rev-vdW-DF2 too, in cells and meshes of their own, and each method has one cutoff for them and the slab. Atoms count as bonded within 1.22 times the sum of their covalent radii plus 0.1 Å, and hollows of different stacking aren't told apart.", "search": "The learned potential PET-MAD began 18 scans and 40 guesses with the bonds half made, and refined the lowest, which it also tried at 24 other places. Another learned potential climbed from 32 copies of the lowest tops. DFT tried 4 of the lowest paths, and a lower one may exist. Moves between sites and conformers are taken to be faster than the step. One calculator jumped between all these structures, which is the likely cause of any warning on its trajectory's energy.", "known_errors": ["Against 15 barriers of small molecules on Ru, Rh, Ir and NiAl, derived from measurements (three are those of functionals that match molecular beams, one of them RPBE), the mean absolute error was 0.41 eV (46% of the mean size) in rev-vdW-DF2, 0.50 (55%) in r²SCAN+rVV10, 0.35 (39%) in optB88-vdW and 0.16 (18%) in RPBE. On average rev-vdW-DF2 put the 7 from the gas 0.56 eV (77%) too low, the 5 splittings on the surface 0.29 eV (31%) too low and the 3 recombinations 0.28 eV (22%) too high. In rev-vdW-DF2, 29 differences between them of over 0.2 eV (0.87 on average) were 58% off, and 86% had the right sign. So rev-vdW-DF2 missed our pass mark (0.2 eV and 25%, with differences under 50% off and 85% right in sign). RPBE met it. Trends between faces are barely tested. No measured case had a halogen, a precursor or a large ligand, or was on Mo or a silicide.", "In all 26 whole reactions that were checked against tabulated enthalpies (of metal halides, carbonyls and RuO₄), all four methods put the way from the gaseous precursor to the film too far uphill, by a mean 1.6 to 1.9 eV a molecule (47% to 57% of the mean size). Their spread doesn't show this error, and how it's shared among the steps is unknown.", "A random 162 steps were searched again on PET-MAD alone, about three times as hard and from another seed. In rev-vdW-DF2 its top was over 0.1 eV lower (about 14% of a typical barrier) in 24, and that much higher in 11. Only 10 of the lower ones were converged saddles that lead to the products, and those were at most 0.5 eV lower.", "As a test of the program alone, VASP made r²SCAN+rVV10 single points on the same structures for 1099 steps of smaller fragments without spin. Its barriers differed from our DFT code's by a mean 0.004 eV (0.6% of their mean size), and by at most 0.03."], "outcome": "The top is a saddle that was converged on DFT's forces, with a negative curvature along its mode. DFT relaxations from its two sides gave the structures before and after it. Those could stop at 0.05 eV/Å, so either may be a shelf and no true minimum.", "top_above_the_reactants_eV": {"rev-vdW-DF2": 0.72, "r²SCAN+rVV10": 0.6, "optB88-vdW": 0.92, "RPBE": 0.92, "range": "0.32 eV, 41% of their mean size (0.32 eV without RPBE)"}, "top_above_the_free_molecule_eV": {"rev-vdW-DF2": -0.26, "r²SCAN+rVV10": -0.55, "optB88-vdW": -0.22, "RPBE": 1.39, "range": "1.94 eV, 321% of their mean size (0.33 eV without RPBE)", "signs": "differ, but only by RPBE's"}, "reaction_energy_eV": {"rev-vdW-DF2": -1.44, "r²SCAN+rVV10": -1.74, "optB88-vdW": -1.17, "RPBE": -0.08, "range": "1.66 eV, 150% of their mean size (0.57 eV without RPBE)", "signs": "agree"}, "rates": {"about": "By transition-state theory, at kT/h over the highest in free energy of the top and the two sides, with no tunnelling, diffusion or count of equivalent paths. Where two fragments meet, a constant is per site, and is to be multiplied by both coverages. The adsorbate's atoms vibrate harmonically on a rigid slab, with imaginary modes and those under 50 cm⁻¹ raised to that, which understates the entropy of what is loosely bound.", "°C": [200, 300, 400], "forward": {"rev-vdW-DF2_zero_point_change_to_the_top_eV": -0.1, "rev-vdW-DF2_prefactor_over_the_top_at_300_°C_per_s": "2.1e+12", "log10_rate_constant_per_s": {"rev-vdW-DF2": [5.7, 6.9, 7.8], "r²SCAN+rVV10": [7.0, 8.0, 8.7], "optB88-vdW": [3.5, 5.1, 6.2], "RPBE": [3.6, 5.2, 6.3], "range": [3.5, 2.9, 2.5], "range_without_RPBE": [3.5, 2.9, 2.5]}}, "backward": {"rev-vdW-DF2_zero_point_change_to_the_top_eV": 0.07, "rev-vdW-DF2_prefactor_over_the_top_at_300_°C_per_s": "3.2e+13", "log10_rate_constant_per_s": {"rev-vdW-DF2": [-10.2, -6.1, -3.2], "r²SCAN+rVV10": [-12.1, -7.6, -4.5], "optB88-vdW": [-9.5, -5.5, -2.7], "RPBE": [2.2, 4.2, 5.6], "range": [14.3, 11.8, 10.1], "range_without_RPBE": [2.6, 2.1, 1.8]}}, "from_the_gas": {"about": "Of an ideal gas that is trapped at every collision, and then either leaves or takes this step, on 15 sites a nm².", "collisions_per_site_and_s_at_10_Pa": [4100.0, 3700.0, 3400.0], "log10_chance_per_collision": {"rev-vdW-DF2": [-2.2, -2.7, -3.0], "r²SCAN+rVV10": [0.0, -0.3, -0.9], "optB88-vdW": [-2.6, -3.1, -3.3], "RPBE": [-19.7, -17.2, -15.3], "range": [19.7, 16.9, 14.4], "range_without_RPBE": [2.6, 2.8, 2.4]}}}, "in_rev-vdW-DF2": {"apart": {"Ir(EtCp)(cod)*": "no bond to the slab", "Ir(cyclo[C(CHCH3)CHCHCHCH])(cod)*": "Ir to 2 Al and 2 Ir; C to 1 Ir (×3); C to 1 Al (×3)", "H*": "H to 1 Ir"}, "along_the_path": {"before": {"eV_against_the_top_on_the_structures_mesh": -0.65, "parting_C6–H7_Å": 1.14, "bonded": "no bond to the slab"}, "top": {"eV_against_the_top_on_the_structures_mesh": 0.0, "parting_C6–H7_Å": 1.51, "bonded": "C to 1 Ir (×2); H to 1 Ir"}, "after": {"eV_against_the_top_on_the_structures_mesh": -0.41, "parting_C6–H7_Å": 2.31, "bonded": "C to 1 Ir (×2); H to 1 Al and 1 Ir"}}, "at_the_top": {"bonds_to_the_slab_Å": {"C6–Ir(s)": [2.47], "H7–Ir(s)": [1.64], "C10–Ir(s)": [2.35]}, "own_bonds_Å": {"C2–C6": 1.52, "Ir1–C9": 2.33, "C6–C9": 1.48, "Ir1–C10": 2.41, "C9–C10": 1.47, "Ir1–C12": 2.19, "C10–C12": 1.48, "Ir1–C14": 2.26, "C12–C14": 1.43, "Ir1–C16": 2.28, "C9–C16": 1.44, "C14–C16": 1.44, "Ir1–C18": 2.13, "Ir1–C20": 2.13, "C18–C20": 1.44, "C20–C22": 1.51, "C22–C25": 1.54, "Ir1–C28": 2.14, "C25–C28": 1.52, "Ir1–C30": 2.13, "C28–C30": 1.43, "C30–C32": 1.52, "C18–C35": 1.53, "C32–C35": 1.54}, "bader_charge_e": 0.06, "bader_charges_e": {"Ir1": 0.51, "C2": 0.03, "C6": -0.05, "C9": -0.1, "C10": -0.14, "C12": -0.15, "C14": -0.08, "C16": -0.12, "C18": -0.1, "C20": -0.08, "C22": 0.06, "C25": 0.05, "C28": -0.08, "C30": -0.08, "C32": 0.06, "C35": 0.06}, "work_function_eV": {"clean": 5.18, "with_it": 3.98}, "d_band_centre_of_the_bonded_atoms_when_clean_eV": -1.7, "largest_move_of_a_slab_atom_Å": 0.16, "wavenumbers_cm-1": "771i 14 32 45 47 61 66 90 130 159 165 176 193 222 252 255 278 304 309 314 335 384 390 410 427 457 482 489 513 545 574 594 625 680 687 732 773 798 800 809 820 824 848 864 876 882 886 890 955 961 964 977 987 991 991 1013 1026 1046 1051 1061 1074 1143 1145 1156 1165 1167 1195 1215 1218 1223 1256 1282 1286 1313 1314 1318 1336 1343 1347 1361 1363 1405 1412 1422 1428 1430 1436 1440 1443 1468 2019 2883 2901 2902 2914 2948 2956 2960 2961 2974 2983 2990 2998 2999 3006 3012 3023 3026 3107 3137 3149", "structure_Å": "Ir1 0.00 0.00 4.53; C2 3.01 2.04 3.00; H3 3.49 3.00 2.77; H4 3.67 1.24 2.65; H5 2.93 1.96 4.10; C6 1.63 1.96 2.38; H7 1.42 3.00 1.31; H8 0.98 2.72 2.86; C9 0.92 0.66 2.51; C10 -0.50 0.42 2.22; H11 -1.23 1.23 2.37; C12 -0.77 -0.94 2.71; H13 -1.75 -1.42 2.67; C14 0.47 -1.58 3.00; H15 0.62 -2.64 3.22; C16 1.50 -0.59 2.92; H17 2.56 -0.76 3.11; C18 0.52 1.57 5.89; H19 1.01 2.39 5.35; C20 1.32 0.41 6.15; H21 2.36 0.43 5.79; C22 1.11 -0.53 7.32; H23 1.74 -1.42 7.15; H24 1.48 -0.07 8.26; C25 -0.36 -0.97 7.46; H26 -0.90 -0.31 8.15; H27 -0.40 -1.98 7.90; C28 -1.06 -0.98 6.11; H29 -1.36 -1.98 5.76; C30 -1.82 0.13 5.62; H31 -2.66 -0.11 4.95; C32 -1.97 1.45 6.35; H33 -2.44 2.16 5.65; H34 -2.67 1.34 7.20; C35 -0.62 2.01 6.81; H36 -0.66 3.11 6.83; H37 -0.39 1.71 7.85; Ir(s) 1.76 2.17 -0.07; Ir(s) -0.72 0.45 -0.13"}}, "notes": ["Ir(EtCp)(cod)* is taken as it lands from the gas, with no full bond from its Ir to the slab. A form with one may be much lower, and may be the one in which it lands on another face.", "Whatever has over nine atoms other than H is in a wider cell than the rest. Each energy is taken against its own cell's clean slab.", "In RPBE the reactant lies above the free molecule at this structure, so that method's rates here mean little."], "doubts": ["Some of these results are doubtful; see the notes after them."], "notes_on_the_results": {"doubts": ["Ir(cyclo[C(CHCH3)CHCHCHCH])(cod)* has a ring that lies on the slab, and holds its Ir by only one carbon, so it's well on the way to splitting."]}, "run_times": ["a search for a fragment's poses with the learned potential PET-MAD (149 atoms): 1,250 s on 16 vCPUs (AMD EPYC).", "a search for a step's saddles with the learned potential PET-MAD (149 atoms): 1,352 s on 16 vCPUs (Intel Xeon).", "rev-vdW-DF2 search for a saddle and its ends in our DFT code, with the learned potential PET-MAD choosing the steps, 2 runs (149 atoms): 1,185 to 4,753 s each on 16 vCPUs (AMD EPYC, Intel Xeon).", "rev-vdW-DF2 relaxation of a slab in our DFT code (112 atoms): 81 s on 16 vCPUs (AMD EPYC).", "rev-vdW-DF2 single point on a slab in our DFT code, with a search for lower electronic states, 3 runs (112 to 149 atoms): 55 to 540 s each on 16 vCPUs (AMD EPYC, Intel Xeon).", "r²SCAN+rVV10 single point on a slab in our DFT code, with a search for lower electronic states, 2 runs (112 to 149 atoms): 202 to 498 s each on 16 vCPUs (AMD EPYC, Intel Xeon).", "optB88-vdW single point on a slab in our DFT code, with a search for lower electronic states, 2 runs (112 to 149 atoms): 88 to 149 s each on 16 vCPUs (AMD EPYC, Intel Xeon).", "RPBE single point on a slab in our DFT code, with a search for lower electronic states, 2 runs (112 to 149 atoms): 48 to 110 s each on 16 vCPUs (AMD EPYC, Intel Xeon).", "searches for saddles and their ends with a learned potential, and not DFT (149 atoms): 26 s on one shared H100.", "rev-vdW-DF2 force constants of an adsorbate by finite differences in our DFT code, 7 runs (149 atoms): 794 to 2,993 s each on 16 vCPUs (AMD EPYC, Intel Xeon)."]}